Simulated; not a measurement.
{"formula": "Ti2Te", "space_group": "I4/mmm", "property": "plasma frequency and Fermi velocity", "method": {"name": "r²SCAN", "program": "The DFT code and BoltzTraP2 26.3.1", "known_error": "In our tests on 28 metals, its plasma frequencies missed the measured ones by 13% in the median and were mostly too high, most of all in the magnets Fe and FeSn, at 1.7 and 2.6 times the measured."}, "notes": ["BoltzTraP2 interpolated the bands from 338 irreducible k-points. The sums over the Fermi surface are at 300 K, without spin–orbit coupling. The plasma frequency is Drude's, unscreened. All electrons are taken to have one mean free path λ, which isn't calculated. Correlations that make electrons heavier are left out."], "caution": "The crystal's structure or ground state is in some doubt; see the notes after the results.", "values": {"plasma_frequency_eV": 4.3, "rms_fermi_velocity_1e5_m_per_s": 4.45, "resistivity_times_mean_free_path_1e-16_ohm_m2": 12.1, "lowest_plasma_frequency_eV": 4.02, "highest_plasma_frequency_eV": 4.82, "resistivity_times_mean_free_path_along_best_axis_1e-16_ohm_m2": 10.3, "resistivity_times_mean_free_path_along_worst_axis_1e-16_ohm_m2": 13.2}, "structure": {"cell": {"a": 3.535, "c": 8.757}, "sites": [["Ti", "4e", 0, 0, 0.3316], ["Te", "2a", 0, 0, 0]], "relaxed_in": "r²SCAN", "starting_structure": "a calculated one from the Open Quantum Materials Database"}, "ground_state": {"method": "r²SCAN", "program": "dft", "energy_above_hull_meV_per_atom": 139, "magnetic_order": "none"}, "notes_on_the_results": {"notes": ["The plasma frequency is 4.02 eV in the ab plane and 4.82 along c, with a root mean square of 4.30. On their own k-mesh, these sums have 0.65 states per eV and atom at the Fermi level.", "The resistivity times λ is 13.2 × 10⁻¹⁶ Ω m² in the ab plane and 10.3 along c, with a harmonic mean of 12.1.", "The remaining notes are on the crystal's structure and ground state.", "Another structure of this formula, one built by analogy with a form of Hf₂Te, in space group C2/m, lies 105 meV per atom below the crystal."]}, "run_times": {"this_property": ["r²SCAN single point with band energies, 3 runs (3 atoms, 864 k-points): from 6 s (bands at 153 k-points) to 12 s (bands at 338 k-points) on 4 vCPUs (AMD EPYC), summing to 28 s.", "BoltzTraP2, band interpolation and Boltzmann transport, 2 runs (3 atoms, 3 bands): 4 s (153 irreducible k-points) and 4 s (338 irreducible k-points) on 4 vCPUs (Intel Xeon).", "Together these used 2.4 vCPU-minutes."]}}